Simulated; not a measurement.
{"formula": "Mg4Cu2In5", "space_group": "P2/m", "property": "optical response and colour of a metal", "method": {"name": "r²SCAN", "program": "dft", "known_error": "In our tests on 21 metals, its reflectance near 633 nm missed the measured one by 4 percentage points in the median, but by 19 to 28 in copper, TiN and AuAl₂, and in an earlier test by 38 in VN."}, "notes": ["The spectrum is that of independent particles, without local fields or spin–orbit coupling. The free electrons' damping isn't calculated, but taken as 0.1 eV. The transitions between bands are smeared by 0.1 eV, and their lifetimes, which would smooth peaks and dips, are left out.", "A reflectance is a flat surface's at normal incidence, and the colour is that of its mirror reflection in daylight. They and ε are means over polarisations. The film is free-standing and has that mean ε, and the sunlight is AM1.5G. The sphere is far smaller than the wavelength, and a value for a range is a mean over photon energy.", "The lowest plasmon is taken as the first energy at which ε₁ rises through zero with an ε₂ under 2, or under 5 if that zero is sharp. The strongest peak of energy loss can lie far higher. Over 8 eV ε₁ often grazes zero, so the plasmon can be many eV wide, and another zero could have counted. Its energy hasn't been tested against measurement."], "structure": {"cell": {"a": 7.489, "b": 3.289, "c": 9.226, "beta": 93.56}, "sites": [["Mg", "2m", 0.2881, 0, 0.5675], ["Mg", "2m", 0.3057, 0, 0.1491], ["Cu", "2n", 0.4268, 0.5, 0.372], ["In", "1b", 0, 0.5, 0], ["In", "2n", 0.0488, 0.5, 0.3345], ["In", "2n", 0.3527, 0.5, 0.8554]], "relaxed_in": "r²SCAN", "starting_structure": "a calculated one from the Alexandria database"}, "values": {"unscreened_plasma_energy_of_free_electrons_eV": 6.67, "least_unscreened_plasma_energy_over_polarisations_eV": 5.75, "polarisation_of_plasmon_and_onset": "in the direction in which the crystal conducts best", "lowest_plasmon_eV": 11.6, "interband_onset_eV": null, "reflectance_percent": {"450 nm": 80, "550 nm": 83, "633 nm": 86, "650 nm": 86}, "permittivity_at_633_nm": {"ε1": -31, "ε2": 17}, "interband_ε2": {"0.5 eV": 158, "0.75 eV": 94, "1 eV": 74, "1.25 eV": 51, "1.5 eV": 31, "2 eV": 16, "3 eV": 7.1, "5 eV": 2.0}, "plasmonic_quality_−ε1/ε2_at_633_nm": 1.8, "colour_CIELAB": {"L*": 93, "a*": 1, "b*": 2, "C*": 2}, "sunlight_absorbed_by_an_opaque_piece_percent": 15, "daylight_through_a_10_nm_film_percent": 18, "width_of_hyperbolic_range_eV": 0.0, "absorption_of_a_small_sphere_in_water_um2_per_um3": {"400 to 700 nm": 8.0, "700 to 1350 nm": 1.3}, "mean_interband_ε2_from_800_to_2500_nm": 76}, "ground_state": {"method": "r²SCAN", "program": "dft", "energy_above_hull_meV_per_atom": 22, "magnetic_order": "none"}, "notes_on_the_results": {"notes": ["The free electrons' plasma energy is 6.67 eV (7.8 along b, 6.3 at 28° from a and 5.7 at 25° from c). The plasmon is given for light polarised in the direction in which the crystal conducts best. With the transitions between bands, the lowest plasmon lies at 11.60 eV, where that polarisation's ε₁ rises through zero and ε₂, with the free electrons' part, is 0.34.", "For light polarised in the direction in which the crystal conducts best, the ε₂ of the transitions between bands is already over 1 at 0.3 eV, the lowest energy that is looked at, so no onset is given. A clear window, in which it stays under 1 just above the plasmon, is looked for only where the plasmon lies under 5 eV.", "At 633 nm, depending on the polarisation, the reflectance runs from 83 to 88%, a contrast of 5 points.", "The absorption of a small sphere of it in water has no strong, clear peak between 0.5 and 5 eV, but rises to 153 μm² per μm³ by 5 eV. The sphere's plasmon needs ε₁ near −3.5 and a small ε₂."]}, "run_times": {"this_property": ["r²SCAN single point with independent-particle optics (11 atoms, 270 k-points, 140 bands, k·p interpolation between the k-points): 70 s on 16 vCPUs (AMD EPYC)."]}}